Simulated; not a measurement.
{"material": "amorphous As₁₉Si₁₈Se₄₅Te₁₈", "nominal_atomic_percent": {"As": 19.0, "Se": 45.0, "Si": 18.0, "Te": 18.0}, "how_its_cells_were_made": "A learned potential (a NEP) cooled 6 melts of about 100 atoms (starting temperature 1200 K) at 0.7 K/ps, under 0.3 GPa, and another, PET-MAD, annealed them. VASP, in r²SCAN+rVV10 without spin, then relaxed each glass's atoms and volume at 0 K. The melts were cooled under a load, which was chosen to bring six trial glasses near their measured densities. So fast a quench leaves more disorder than a real glass has, and the composition may really crystallise or unmix.", "cell": "Number 2 of 6. One cell's values scatter about the glass's.", "atoms_in_the_cell": {"As": 20, "Se": 46, "Si": 18, "Te": 18}, "structure": {"method": "A learned potential's quench, last relaxed in r²SCAN+rVV10 by our DFT code.", "cubic_cell_side_angstrom": 14.719, "positions_angstrom": {"As": [[1.72, 14.39, 9.12], [12.04, 12.27, 3.3], [8.03, 8.32, 8.05], [3.92, 1.93, 4.43], [7.16, 3.41, 3.38], [8.15, 11.8, 7.27], [7.52, 11.92, 9.74], [13.41, 8.71, 10.28], [0.39, 8.53, 5.2], [14.16, 14.68, 7.96], [14.35, 1.4, 5.9], [12.94, 3.35, 9.56], [4.95, 4.03, 13.68], [0.65, 9.21, 11.8], [5.14, 12.62, 9.9], [5.31, 2.18, 2.33], [2.51, 7.31, 4.84], [9.78, 10.79, 0.83], [11.43, 12.28, 9.14], [7.14, 9.11, 3.25]], "Se": [[8.32, 0.55, 14.06], [2.9, 4.36, 0.2], [0.7, 12.87, 10.68], [10.61, 12.94, 1.51], [8.21, 2.16, 7.44], [14.28, 12.21, 2.3], [3.34, 12.21, 3.1], [14.49, 0.36, 13.59], [14.19, 6.19, 5.2], [11.26, 13.89, 12.76], [12.31, 0.08, 3.66], [5.94, 14.6, 6.0], [2.35, 3.66, 3.68], [9.68, 4.95, 9.27], [8.03, 7.99, 1.24], [5.06, 3.46, 5.94], [12.44, 3.88, 7.24], [8.17, 14.05, 10.61], [3.96, 9.24, 4.9], [11.68, 7.68, 7.54], [11.98, 7.15, 11.42], [10.61, 2.9, 12.13], [14.65, 6.09, 9.07], [3.63, 3.97, 11.67], [2.01, 12.08, 14.09], [3.16, 6.55, 7.1], [11.55, 5.71, 14.63], [7.31, 3.56, 11.51], [4.56, 9.72, 0.98], [1.15, 0.08, 4.58], [9.26, 9.5, 4.47], [7.18, 11.52, 2.85], [5.45, 13.5, 0.35], [1.37, 8.76, 2.4], [5.15, 6.07, 2.8], [11.71, 2.01, 0.59], [5.81, 6.33, 13.75], [10.15, 10.6, 7.95], [5.01, 11.37, 11.96], [8.64, 1.44, 3.62], [5.78, 4.96, 8.69], [7.97, 4.17, 1.18], [14.08, 4.09, 12.86], [0.68, 9.33, 7.53], [3.44, 0.13, 12.4], [4.89, 1.43, 9.25]], "Si": [[5.98, 1.83, 7.25], [9.69, 6.6, 7.69], [8.1, 0.67, 5.7], [1.43, 13.79, 12.69], [8.99, 13.5, 12.7], [6.73, 6.11, 1.11], [14.38, 14.4, 2.84], [13.2, 6.24, 13.1], [3.98, 4.14, 2.17], [12.02, 3.66, 13.77], [1.64, 7.51, 8.45], [4.04, 12.88, 13.39], [3.18, 9.92, 2.85], [5.16, 11.75, 1.79], [10.47, 1.14, 13.6], [5.36, 3.42, 10.29], [13.27, 6.02, 7.25], [7.58, 5.34, 10.06]], "Te": [[13.39, 12.29, 7.38], [8.3, 11.22, 13.41], [1.5, 2.93, 7.04], [6.62, 7.07, 6.12], [0.83, 2.69, 9.66], [3.93, 10.88, 8.39], [9.75, 13.56, 6.14], [11.84, 9.62, 14.42], [0.82, 1.12, 1.1], [2.66, 7.84, 10.69], [7.39, 7.82, 10.55], [8.88, 5.58, 5.51], [12.17, 0.86, 9.42], [12.65, 9.28, 2.32], [2.57, 12.85, 7.07], [10.81, 7.71, 3.67], [0.3, 7.76, 13.91], [12.24, 10.92, 11.24]]}}, "density": {"method": "The volume that VASP's r²SCAN+rVV10 gave after the learned potential's quench.", "known_error": "It was about 4% under the measured density in 32 chalcogenide glasses and films.", "g_per_cm3": 4.13}, "thermal_conductivity": {"method": "Calculated by the harmonic theory of Allen and Feldman, in r²SCAN+rVV10 without spin, by our plane-wave PAW DFT code. That relaxed the cell's atoms again at its volume, to 0.003 eV/Å, and found its force constants by perturbation theory, at 300 eV and Γ. They were interpolated to 4×4×4 wavevectors, with the long-ranged forces of the Born charges. A mode's diffusivity sums its couplings to the others by the heat flux, and we gave that sum's delta function a Gaussian's standard deviation of 0.41 meV, which is four spacings of the lower half of the modes. The modes have Bose–Einstein statistics, and the structure is frozen at every temperature. Anharmonicity, the long free paths of sound waves, any electrons' heat and a film's interfaces are left out.", "known_error": "It usually reads low, and it failed its check on changes. For about 35 chalcogenide glasses and films at room temperature, it gave a median of about 0.75 of the measured value, and 0.6 to 1.15 for eight in ten. Most bulk selenides read about 0.7, as did Ge₂Sb₂Te₅, the best-measured film, while one laboratory's films and two Te-rich glasses mostly read high. It followed the changes among bulk Ge–Ga–Se glasses, but among like tellurides it did worse than assuming none. Other temperatures are unchecked, and many such glasses soften or crystallise below 600 K.", "at_300_k_w_per_m_k": 0.121, "along_x_y_and_z_at_300_k_w_per_m_k": [0.114, 0.115, 0.134], "by_temperature_w_per_m_k": {"100 K": 0.109, "150 K": 0.115, "200 K": 0.118, "250 K": 0.12, "300 K": 0.121, "400 K": 0.122, "500 K": 0.122, "600 K": 0.123}}, "dielectric_response": {"method": "Perturbation theory in r²SCAN+rVV10 by our DFT code, on one shifted k-point, with the ions' part from the harmonic modes at Γ. One soft mode can dominate that part in a cell.", "known_error": "These weren't checked against measurements, and defect levels in a quenched cell's gap can inflate them. In 99 chalcogenide cells the electronic constant was a median 6% above that of a method in VASP, and the static one 9%.", "electronic_dielectric_constant": 7.18, "static_dielectric_constant": 9.64, "mean_born_charges_e": {"As": 1.24, "Se": -1.31, "Si": 2.32, "Te": -0.35}}, "run_times": ["r²SCAN+rVV10 relaxation, perturbation theory with a field and Allen–Feldman sums in our DFT code (102 atoms): 1,108 s on 16 vCPUs (AMD EPYC)."]}